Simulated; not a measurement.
{"film": "amorphous In–Ga–Zn oxide (In:Ga:Zn = 5:1:3)", "defect": "an oxygen vacancy", "method": "Plane-wave PAW DFT in VASP 6.6.1, with the potentials In_d, Ga_d_GW, Zn, O and H, at 450 eV, in a periodic amorphous cell of about 72 metal atoms, made self-consistent at the one k-point (¼, ¼, ¼). Each run begins with a rough one in PBEsol, which in a charged cell gives a BRMIX warning, as it starts from neutral atoms. Every run is a single point at a structure that r²SCAN relaxed in our DFT code, in a cell that a learned potential had quenched. A defect's structure is a minimum from a search about one site. It needn't be the lowest there, nor its charge the stable one. The cell has one defect for about 100 O, and a uniform background cancels any charge. Its O are matched to the perfect film's by the least movement, which also names any vacant site, and a distance from the defect is from the nearest of that site and its H. r²SCAN and LAK are meta-GGAs, and HSE06 is a screened hybrid. A shift is a core electron's binding energy, as XPS sees it, less its element's mean in the perfect cell. An initial-state shift has no hole, and is that of the depth of r²SCAN's 1s level, for the metals too. A shift with the hole comes from the cost in total energy of taking an electron from one atom's O 1s, In 3d, Ga 2p or Zn 2p shell and out of the cell, while the valence electrons relax, without spin, and the atoms and the other core electrons are held. That cost less the 1s level's depth is set against its mean over eight O, or two atoms of that metal, drawn at random from the perfect cell, and the difference is added to the initial-state shift. A defect's cell is aligned with the perfect one on the levels of the half of the atoms that lie furthest from the defect. The atoms described are any hydroxyl's O, the nearest metal to any H on metal and, where electrons are trapped, the nearby metal or pair of metals whose spheres gain most s electrons in r²SCAN. Beside an H, those must also match the metals that hold the electrons in our DFT code. If that leaves no O or no metal, the most changed one is added, which is that within 4 Å whose 1s level the defect moves most, up or down. In, Ga and Zn count as bonded to O within 2.65, 2.35 and 2.5 Å, and to H within 2.45, 2.2 and 2.25, and H to O within 1.3.", "film's_making": "The film is modelled by 6 cubic, periodic and stoichiometric cells of 168 atoms, with no surface and no hydrogen of their own. A learned potential cooled each from a melt, at 10 K/ps from 1,900 to 700 K, at no pressure. 2 more of this film's cells were dropped for beginning to crystallise. r²SCAN relaxed the cells to zero pressure, though a cube keeps a shear stress of about 1 GPa, and aged them: it put a vacancy (neutral, and +2) or a proton at each O, or a hydride beside each metal atom, relaxed, undid that and relaxed again, and kept any form that was over 0.04 eV lower with no O–O or metal–metal bond. A wider search can still find lower ones. A sputtered or ALD film isn't made so, and its structure may differ.", "known_errors": "An initial-state shift can have the wrong sign beside a defect: in our first 450 or so defects, r²SCAN's hole added 0.4 to 1.0 eV at a hydroxyl, and took 0.3 to 1.0 eV from a metal with trapped electrons, 0.2 ± 0.1 from a hydride's metal and 0.1 ± 0.2 from an O beside a vacancy. Beside a charged defect that was alone, with no free carriers, the shifts would be roughly 0.2 eV higher for each positive charge and lower for each negative one, which can be 100% of them, and that isn't added. The few drawn atoms leave the zero of the shifts with a hole unsure by about 0.04 eV, or 8% of a shift of 0.5 eV. In five defects' cells, a cutoff of 600 eV or four k-points moved r²SCAN's shifts by at most 0.01 eV, or 2% of their mean size. Between gases, such shifts were within about 5% of those of PySCF with all electrons, though each metal had only two or three gases. No larger cell was tried, and no second code has repeated a film.", "lab_check": "Against hydroxyls' measured O 1s shifts in eight crystalline hydroxides and oxyhydroxides, r²SCAN's were 14% (0.16 eV) off on average, mostly too small, which passes our bar of 25%. LAK's and HSE06's were 12% off. In amorphous InGaZnO₄, ZnGa₂O₄ and ZnAl₂O₄, seven separations of O 1s from a metal's line, less the same in that metal's own oxide, were 92% (0.23 eV) off in r²SCAN, which misses that bar, though the sources themselves scatter by 0.1 to 0.3 eV. The shifts of metal–metal bonds in GaSe and InSe had the right sign and were 33% too small, but are too few for a test. No shift at a vacancy or a hydride was checked.", "series": "XPS shifts: oxygen vacancies in amorphous In–Ga–Zn oxide (In:Ga:Zn = 5:1:3)", "cell": {"name": "cell 3, site 125", "atoms_with_no_defect": "In40 Ga8 Zn24 O96", "side_Å": 12.96, "film's_density_g/cm³": 6.31}, "charge": "+2", "metals_about_the_vacant_site_in_the_perfect_film": "In4", "atoms_within_4_Å_of_the_defect_or_described_below,_by_their_numbers_in_this_cell,_xyz_in_Å": "the vacant site: 0.00 0.00 0.00; O 88: 1.92 0.11 -0.20; In 24: 0.91 -1.37 -1.29; O 119: -1.16 -1.33 -1.56; In 34: 1.14 2.06 -0.11; O 159: -0.90 2.18 -0.72; In 0: -1.99 0.57 -1.39; In 22: -0.69 0.31 2.47; O 166: 0.76 1.67 1.97; O 118: 0.58 -1.42 2.22; O 127: 0.54 -3.39 -0.71; O 137: -3.50 -0.07 -0.20; O 94: -2.24 1.64 2.15; O 91: 1.63 2.19 -2.23; O 147: 0.90 -0.71 -3.35; Zn 50: 2.66 -1.57 2.04; O 140: -1.89 -3.10 0.87; In 6: 0.18 -3.46 1.41; O 120: -1.78 0.69 -3.46; O 121: 2.91 -2.13 -1.66", "atoms": [{"line": "O 1s of atom 88", "is": "the most changed O within 4 Å", "neighbours_(and_how_many_O_each_metal_has)": "In at 2.09 Å (5 O), In at 2.11 Å (5 O), In at 2.15 Å (5 O)", "from_the_defect_Å": 1.93, "in_the_perfect_film": "In at 2.05 Å (5 O), In at 2.10 Å (6 O), In at 2.12 Å (6 O)", "moved_from_there_Å": 1.58, "initial-state_shift_in_r²SCAN_eV": 0.25, "of_which_the_change_from_the_perfect_film_eV": 0.77, "shift_with_the_hole_eV": {"r²SCAN": 0.09, "LAK": 0.13, "HSE06": 0.14}}, {"line": "In 3d of atom 34", "is": "the most changed metal within 4 Å", "neighbours": "O at 2.11, 2.14, 2.15, 2.17 and 2.18 Å; nearest metal Ga at 3.17 Å", "from_the_defect_Å": 2.36, "in_the_perfect_film": "O at 2.10, 2.15, 2.18, 2.24, 2.27 and 2.30 Å; nearest metal In at 3.29 Å", "moved_from_there_Å": 0.11, "initial-state_shift_in_r²SCAN_eV": 0.4, "of_which_the_change_from_the_perfect_film_eV": 0.61, "shift_with_the_hole_eV": {"r²SCAN": 0.33, "LAK": 0.36, "HSE06": 0.38}}], "other_atoms_within_4_Å": {"columns": "the atom (and its neighbours), its distance from the defect in Å, its initial-state shift in r²SCAN, and the change in that from the perfect film, in eV", "rows": ["In 24 (5 O) 2.09 0.25 0.10", "O 119 (In4) 2.36 0.45 0.21", "O 159 (In2Ga) 2.47 0.60 0.72", "In 0 (4 O, was 5 O) 2.49 0.65 0.49", "In 22 (4 O, was 5 O) 2.58 0.70 0.41", "O 166 (In3) 2.69 0.06 0.65", "O 118 (In2Zn2) 2.70 0.56 0.22", "O 127 (In4) 3.50 0.09 0.04", "O 137 (In3) 3.50 0.19 0.24", "O 94 (InGaZn) 3.51 0.23 0.31", "O 91 (In2GaZn) 3.53 0.23 0.25", "O 147 (In3Zn, was In2Zn) 3.54 0.27 0.33", "Zn 50 (4 O) 3.70 0.43 0.02", "O 140 (In3Zn) 3.73 -0.13 -0.06", "In 6 (6 O) 3.74 -0.01 -0.06", "O 120 (In4) 3.95 0.48 0.24", "O 121 (In4) 3.97 0.24 -0.27"]}, "initial-state_shifts_in_r²SCAN_of_the_cell's_95_O": {"mean_change_from_the_perfect_film_of_the_13_within_4_Å_eV": 0.28, "greatest_eV": {"here": 0.75, "at_the_same_sites_in_the_perfect_film": 0.79}, "number_over_+0.8_eV": {"here": 0, "at_the_same_sites_in_the_perfect_film": 0}}, "rough_addition_to_the_shifts_beside_the_defect_if_it_were_alone,_with_no_background_or_free_carriers,_as_a_point_charge_in_the_film's_calculated_static_permittivity_eV": 0.36, "mean_seconds_for_one_hole_on_16_vCPUs,_with_the_last_two_starting_from_r²SCAN's_orbitals": {"the start in PBEsol": 212, "r²SCAN": 338, "LAK": 422, "HSE06": 2093}, "run_times": ["r²SCAN ground state, with core levels and field gradients, in VASP, 2 runs (167 to 168 atoms): 543 to 702 s each on 16 vCPUs (AMD EPYC, Intel Xeon).", "single points with a core hole in r²SCAN, then LAK, then HSE06, in VASP, 2 runs (167 atoms): 2,853 to 3,282 s each on 16 vCPUs (AMD EPYC, Intel Xeon).", "LAK ground state, with core levels and field gradients, in VASP (167 atoms): 1,086 s on 16 vCPUs (AMD EPYC).", "HSE06 ground state, with core levels and field gradients, in VASP (167 atoms): 3,382 s on 16 vCPUs (AMD EPYC)."]}